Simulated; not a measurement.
{"formula": "MgSeO4", "space_group": "Cmcm", "property": "phonon spectrum", "method": {"name": "harmonic phonons by finite displacements in r²SCAN", "program": "The DFT code for the forces and phonopy 4.13 for the interpolation, with our own scripts for the force constants and sums", "known_error": "In our tests of r²SCAN on insulators without moments, the highest optical frequency at Γ, without any longitudinal shift, was typically 1.3% from the measured one (91 crystals) and the entropy at 298 K 1.2% (62), with nine in ten within about 6 and 4%, but one soft polar mode was 30% too low."}, "notes": ["The force constants are from frozen waves at 8 distinct wavevectors, on a superlattice that is at least 10 Å across.", "The LO–TO splitting is from Born charges and ε∞ found by perturbation theory with r²SCAN.", "The optical frequencies at Γ are without the shift of the longitudinal modes.", "The sums over the modes are given whether or not the crystal survives to each temperature, and leave out anharmonicity and thermal expansion.", "An instability between the calculated wavevectors could be missed, as could a weak one to a uniform strain.", "The Debye temperature is that of a Debye spectrum with the same mean frequency, and can lie far from the usual one, which rests on the sound waves.", "The dispersion's lines are in the reciprocal axes of the conventional cell, and run from Γ up to the wave that doubles the primitive cell. A point with * is interpolated, which is least sure for the lowest branches, and can make a real mode imaginary. At ζ = 0 the longitudinal modes have their shift for that direction.", "Wavevectors q are in the reciprocal axes of the conventional cell. After ≡ comes the shortest equivalent one.", "The remaining notes are on the crystal's structure and ground state.", "The gap in r²SCAN is typically 20 to 30% too narrow, by our tests."], "values": {"has_imaginary_modes": false, "highest_frequency_cm-1": 993, "optical_frequencies_at_gamma_cm-1": [121, 161, 162, 174, 180, 186, 203, 219, 231, 266, 278, 295, 316, 360, 381, 386, 391, 397, 404, 412, 413, 419, 431, 495, 521, 790, 799, 829, 832, 916, 928, 937, 969], "highest_longitudinal_frequency_at_gamma_cm-1": 993, "frequencies_at_zone_boundary_cm-1": {"q = (1/2, 1/2, 0)": [90, 105, 109, 152, 154, 172, 179, 193, 227, 231, 232, 244, 269, 270, 279, 294, 352, 367, 367, 398, 403, 403, 410, 415, 421, 472, 485, 541, 812, 820, 839, 870, 928, 947, 948, 950], "q = (0, 0, 1/2)": [91, 91, 92, 92, 105, 105, 164, 164, 235, 235, 249, 249, 274, 274, 289, 289, 374, 374, 385, 385, 403, 403, 411, 411, 429, 429, 543, 543, 794, 794, 830, 830, 920, 920, 983, 983], "q = (1, 0, 0) ≡ (0, 1, 0)": [94, 104, 126, 135, 144, 155, 161, 172, 193, 206, 229, 230, 242, 280, 282, 293, 338, 361, 363, 365, 368, 431, 433, 441, 455, 469, 515, 531, 794, 809, 849, 855, 938, 939, 958, 963], "q = (1, 0, 1/2) ≡ (0, 1, 1/2)": [101, 101, 121, 121, 166, 166, 180, 180, 195, 195, 246, 246, 250, 250, 290, 290, 323, 323, 380, 380, 403, 403, 425, 425, 453, 453, 532, 532, 801, 801, 850, 850, 946, 946, 955, 955], "q = (1/2, 1/2, 1/2)": [108, 108, 115, 115, 177, 177, 207, 207, 229, 229, 250, 250, 253, 253, 283, 283, 343, 343, 385, 385, 397, 397, 420, 420, 429, 429, 526, 526, 815, 815, 853, 853, 926, 926, 962, 962]}, "dispersion_cm-1": {"(ζ, 0, 0)": {"ζ = 0": [0, 0, 0, 121, 162, 173, 174, 180, 186, 203, 219, 231, 278, 295, 316, 360, 381, 385, 386, 397, 404, 405, 412, 413, 419, 431, 495, 521, 790, 829, 832, 899, 916, 928, 937, 969], "ζ = 1/2*": [102, 106, 108, 164, 166, 167, 181, 185, 209, 227, 246, 246, 270, 275, 277, 302, 339, 352, 358, 401, 402, 404, 407, 421, 446, 463, 508, 515, 810, 823, 839, 882, 926, 941, 946, 952], "ζ = 1": [94, 104, 126, 135, 144, 155, 161, 172, 193, 206, 229, 230, 242, 280, 282, 293, 338, 361, 363, 365, 368, 431, 433, 441, 455, 469, 515, 531, 794, 809, 849, 855, 938, 939, 958, 963]}, "(0, ζ, 0)": {"ζ = 0": [0, 0, 0, 121, 161, 162, 174, 180, 186, 203, 219, 231, 266, 278, 295, 339, 360, 383, 386, 391, 397, 404, 412, 413, 419, 495, 516, 521, 790, 799, 829, 852, 916, 937, 969, 984], "ζ = 1/2*": [62, 70, 107, 125, 142, 169, 174, 180, 183, 200, 210, 217, 271, 281, 303, 314, 347, 369, 376, 377, 385, 410, 424, 424, 436, 479, 502, 545, 792, 804, 843, 852, 926, 938, 964, 975], "ζ = 1": [94, 104, 126, 135, 144, 155, 161, 172, 193, 206, 229, 230, 242, 280, 282, 293, 338, 361, 363, 365, 368, 431, 433, 441, 455, 469, 515, 531, 794, 809, 849, 855, 938, 939, 958, 963]}, "(0, 0, ζ)": {"ζ = 0": [0, 0, 0, 121, 161, 162, 174, 180, 191, 203, 219, 244, 266, 278, 295, 316, 360, 381, 391, 397, 404, 412, 413, 419, 422, 431, 521, 554, 790, 799, 829, 832, 916, 928, 969, 993], "ζ = 1/4*": [42, 46, 59, 116, 136, 146, 161, 172, 214, 216, 245, 254, 258, 280, 283, 311, 364, 383, 384, 396, 401, 405, 414, 414, 425, 431, 529, 552, 791, 798, 830, 832, 917, 925, 975, 990], "ζ = 1/2": [91, 91, 92, 92, 105, 105, 164, 164, 235, 235, 249, 249, 274, 274, 289, 289, 374, 374, 385, 385, 403, 403, 411, 411, 429, 429, 543, 543, 794, 794, 830, 830, 920, 920, 983, 983]}}, "density_of_states": {"bin_width_cm-1": 50, "percent_of_modes": [0, 3, 9, 9, 11, 10, 5, 11, 13, 2, 5, 0, 0, 0, 0, 1, 8, 2, 6, 5]}, "mean_frequency_cm-1": 424, "mean_frequency_by_element_cm-1": {"Mg": 297, "Se": 348, "O": 475}, "debye_temperature_of_the_mean_frequency_K": 814, "widest_gap_cm-1": 236, "branch_groups": [{"branches": 28, "range_cm-1": [0, 554], "kinetic_energy_percent": {"O": 62, "Mg": 21, "Se": 17}}, {"branches": 4, "range_cm-1": [790, 899], "kinetic_energy_percent": {"O": 86, "Se": 14}}, {"branches": 4, "range_cm-1": [916, 993], "kinetic_energy_percent": {"O": 83, "Se": 16}}], "zero_point_energy_meV_per_atom": 78.9, "vibrational_free_energy_meV_per_atom": {"50 K": 79, "100 K": 78, "200 K": 70, "298 K": 56, "600 K": -22, "1000 K": -179}, "vibrational_entropy_J_per_K_mol_atoms": {"50 K": 0.9, "100 K": 3.8, "200 K": 10.9, "298 K": 17.2, "600 K": 31.4, "1000 K": 43.3}, "isochoric_heat_capacity_J_per_K_mol_atoms": {"50 K": 2.2, "100 K": 6.9, "200 K": 13.8, "298 K": 17.6, "600 K": 22.3, "1000 K": 23.9}, "isochoric_specific_heat_at_298_K_J_per_g_K": 0.633, "mean_on_site_force_constant_N_per_m": {"Mg": 145, "Se": 985, "O": 287}, "rms_displacement_along_one_axis_at_298_K_Å": {"Mg": 0.085, "Se": 0.07, "O": 0.091}, "rms_displacement_along_one_axis_at_0_K_Å": {"Mg": 0.053, "Se": 0.035, "O": 0.058}, "rms_displacement_by_axis_at_298_K_Å": {"Mg": {"a": 0.09, "b": 0.083, "c": 0.081}, "Se": {"a": 0.063, "b": 0.068, "c": 0.078}, "O": {"a": 0.09, "b": 0.091, "c": 0.092}}}, "structure": {"cell": {"a": 5.441, "b": 8.197, "c": 6.504}, "sites": [["Mg", "4a", 0, 0, 0], ["Se", "4c", 0, 0.3517, 0.25], ["O", "8f", 0, 0.2444, 0.0406], ["O", "8g", 0.2472, 0.4717, 0.25]], "relaxed_in": "r²SCAN", "starting_structure": "a calculated one from the Materials Project"}, "ground_state": {"method": "r²SCAN", "program": "dft", "energy_above_hull_meV_per_atom": 0, "magnetic_order": "none"}, "notes_on_the_results": {"notes": ["The zone's boundary is listed only where a wave doubles the cell. The softest mode there has 48% of its kinetic energy on Se, 37% on O and 15% on Mg, and moves the atoms mostly along b. O moves furthest."]}, "run_times": {"this_property": ["r²SCAN single point, 15 runs (12 atoms, 128 k-points): 12 to 25 s each on 4 vCPUs (AMD EPYC), summing to 5.2 min.", "r²SCAN single point, 60 runs: from 10 s (24 atoms, 64 k-points) to 40 s (48 atoms, 32 k-points) on 16 vCPUs, summing to 19 min.", "r²SCAN DFPT permittivity and Born charges with their ground state (12 atoms, 60 k-points, further k-points of its own for the field's response): 11 s on 16 vCPUs (AMD EPYC).", "phonopy, phonon spectrum and thermal properties from given force constants (12 atoms): 3 s on 4 vCPUs (AMD EPYC).", "phonopy, phonon density of states from given force constants (12 atoms): 2 s on 4 vCPUs (AMD EPYC).", "phonopy, phonon dispersion from given force constants (12 atoms): 2 s on 4 vCPUs (AMD EPYC).", "Together these used 5.5 vCPU-hours."]}}